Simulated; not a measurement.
{"formula": "Ba(ClO4)2·3H2O", "space_group": "P6_3/m", "property": "electric field gradients and quadrupole couplings", "method": {"name": "r²SCAN", "program": "dft", "known_error": "In our tests on 74 crystals, 83 quadrupole couplings of various elements lay typically 10% from the measured ones, and within 25% four times in five, though small ones can be far off."}, "notes": ["The gradients are for atoms at rest. Vzz is the tensor's principal value of largest size. A coupling is the size of eQVzz/h, for the isotope's tabulated quadrupole moment Q (Stone, IAEA, INDC(NDS)-0833, 2021). A site's number counts its element's sites in the structure's order.", "Our tests had no ²H. Where water or a CH₃, NH₃ or NH₄ group turns, a measured coupling is an average, and can be far smaller.", "The remaining notes are on the crystal's structure and ground state.", "The gap in r²SCAN is typically 20 to 30% too narrow, by our tests."], "caution": "Some of these results are doubtful; see the notes after them.", "values": {"sites": {"Ba": {"Vzz_1e21_V_per_m2": -10.7, "asymmetry": 0.0, "isotope": "137Ba", "quadrupole_coupling_size_MHz": 61.0, "highest_NQR_line_MHz": 30.5}, "H1": {"Vzz_1e21_V_per_m2": 4.08, "asymmetry": 0.11, "isotope": "2H", "quadrupole_coupling_size_MHz": 0.282, "highest_NQR_line_MHz": 0.219}, "H2": {"Vzz_1e21_V_per_m2": 4.07, "asymmetry": 0.12, "isotope": "2H", "quadrupole_coupling_size_MHz": 0.282, "highest_NQR_line_MHz": 0.22}, "Cl": {"Vzz_1e21_V_per_m2": 0.019, "asymmetry": 0.0, "Vzz_axis": "along c (towards a neighbouring O)", "isotope": "35Cl", "quadrupole_coupling_size_MHz": 0.038, "highest_NQR_line_MHz": 0.019}, "O1": {"Vzz_1e21_V_per_m2": 19.6, "asymmetry": 0.0, "isotope": "17O", "quadrupole_coupling_size_MHz": 12.1, "highest_NQR_line_MHz": 3.63}, "O2": {"Vzz_1e21_V_per_m2": -14.0, "asymmetry": 0.84, "isotope": "17O", "quadrupole_coupling_size_MHz": 8.69, "highest_NQR_line_MHz": 2.36}, "O3": {"Vzz_1e21_V_per_m2": 19.8, "asymmetry": 0.02, "isotope": "17O", "quadrupole_coupling_size_MHz": 12.2, "highest_NQR_line_MHz": 3.67}}}, "structure": {"cell": {"a": 7.257, "c": 9.651}, "sites": [["Ba", "2b", 0, 0, 0], ["H", "6h", 0.0427, 0.3108, 0.25], ["H", "6h", 0.3991, 0.2004, 0.25], ["Cl", "4f", "1/3", "2/3", 0.0329], ["O", "4f", "1/3", "2/3", 0.6167], ["O", "6h", 0.2541, 0.0831, 0.25], ["O", "12i", 0.1762, 0.718, 0.0833]], "relaxed_in": "r²SCAN", "starting_structure": "a measured one from the Crystallography Open Database"}, "ground_state": {"method": "r²SCAN", "program": "dft", "energy_above_hull_meV_per_atom": 47, "magnetic_order": "none"}, "notes_on_the_results": {"notes": ["By Löwdin's projections, Cl's p orbital along the axis of Vzz holds 1.00 electrons, and the two across it 1.00 each on average. These counts move charge from anions to cations, so they compare only between sites with like neighbours, and to about 0.03 electron. In our tests an imbalance of under 0.2 electron followed the gradient poorly.", "Where the asymmetry is near 1, Vzz's sign and axis say little."]}, "run_times": {"this_property": ["r²SCAN single point with electric field gradients (40 atoms, 100 k-points): 4 s on 16 vCPUs (AMD EPYC).", "r²SCAN single point (40 atoms, 100 k-points): 9 s on 16 vCPUs (AMD EPYC).", "Together these used 3.5 vCPU-minutes."]}}